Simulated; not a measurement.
{"formula": "HgCd3Se4", "space_group": "Pmn2_1", "property": "point defect", "of": {"defect": "interstitial Se"}, "method": {"name": "r²SCAN+rVV10 supercell at one k-point, searched from several starting structures in PBEsol, corrected for its size, and set against HSE06's band edges", "program": "VASP 6.6.1, with our DFT code for the band edges and the permittivity, and pydefect 0.10.1 for the correction"}, "notes": ["Charges from +2 to −2 were calculated, in a supercell of 48 atoms whose images lie 10.3 Å apart. There, at one mean-value k-point, away from Γ, VASP relaxed 16 defect structures with PBEsol, and then, with r²SCAN+rVV10, the best at each charge that the defect held. A relaxation stops, often at its first step in the second functional, once it is predicted to gain under 4 meV more in the first or 8 meV in the second, and that gain is counted. One that runs out of steps may have up to 50 meV left. The size correction (after Kumagai and Oba) uses a static permittivity of 11.6 to 12.4 by axis.", "The remaining notes are on the crystal's structure and ground state.", "Without spin–orbit coupling, a narrow gap in r²SCAN+rVV10 of a compound of Sb, Te, Hg or Tl can be too wide as well as too narrow.", "With spin–orbit coupling a gap in r²SCAN+rVV10 is usually too narrow, so it needn't be nearer the real one than the gap without."], "caution": "Some of these results are doubtful; see the notes after them.", "values": {"host_band_gap_eV": 1.14, "stable_charges": [2, 1, 0], "transition_levels": [{"charges": "+2/+1", "above_valence_band_eV": 0.19, "below_conduction_band_eV": 0.95}, {"charges": "+1/0", "above_valence_band_eV": 0.36, "below_conduction_band_eV": 0.78}], "formation_energy_with_fermi_level_at_valence_band_top_eV": {"+2": 0.76, "+1": 0.95, "0": 1.31}, "formation_energy_with_fermi_level_in_mid_gap_eV": 1.31, "growth_for_these_energies": {"favours_the_defect": "most", "chemical_potentials_from_elements_at_0_K_eV": {"Se": 0.0}, "in_equilibrium_with": ["the phases into which the crystal would decompose, in its place", "elemental Se"]}, "opposite_growth": {"chemical_potentials_from_elements_at_0_K_eV": {"Se": -0.51}, "in_equilibrium_with": ["the phases into which the crystal would decompose, in its place", "elemental Hg", "solid HgSe from the Materials Project"], "adds_to_formation_energy_eV": 0.51}, "unpaired_electrons": {"+2": 0, "+1": 1, "0": 0}, "capture_of_a_carrier": {"charge_before": 1, "captures": "electron", "zero_phonon_line_eV": 0.78, "relaxation_energy_eV": 0.34, "mean_phonon_energy_meV": null, "huang_rhys_factor": null, "classical_barrier_to_nonradiative_capture_eV": null, "emission_peak_if_radiative_eV": 0.44, "emission_width_at_300_K_eV": 0.31}}, "structure": {"cell": {"a": 8.643, "b": 7.488, "c": 7.061}, "sites": [["Hg", "2a", 0, 0.1661, 0], ["Cd", "2a", 0, 0.8335, 0.5008], ["Cd", "4b", 0.25, 0.6665, 0.0006], ["Se", "2a", 0, 0.1665, 0.6222], ["Se", "2a", 0, 0.8311, 0.1261], ["Se", "4b", 0.2485, 0.6658, 0.626]], "relaxed_in": "r²SCAN+rVV10", "starting_structure": "a calculated one from the Alexandria database"}, "ground_state": {"method": "r²SCAN+rVV10", "program": "our DFT code", "energy_above_hull_meV_per_atom": 11, "magnetic_order": "none"}, "notes_on_the_results": {"notes": ["Aligned by the mean electrostatic potential, HSE06's valence-band top lies 0.26 eV below r²SCAN+rVV10's, and its conduction-band bottom 0.26 eV above r²SCAN+rVV10's, whose gap is 0.62 eV with the supercell's settings. These values leave out spin–orbit coupling, which narrows the ground state's gap by 0.11 eV. Unless it is said below, a deep level stays put while those edges move, so its depth changes by that edge's shift.", "At a charge of 0, it has 1 Se at 2.37 Å and 2 Cd at 2.60 to 2.67 Å, and one Se atom has moved 1.3 Å away from it. At a charge of +1, with one unpaired electron and 67% of the atoms' spin on two Se, it has 1 Se at 2.36 Å and 1 Hg at 2.68 Å, and one Se atom has moved 1.2 Å away from it. At a charge of +2, it has 3 Se at 2.41 to 2.73 Å and 1 Hg at 2.76 Å, and one Hg atom has moved 0.9 Å away from it.", "These energies put the crystal 11 meV per atom above its competing phases of other formulas, which is within the functional's error, so it is taken as level with them, which narrows the chemical potentials' range or fixes them.", "At a charge of +1 the defect can capture an electron from the conduction-band bottom, which frees 0.78 eV. The atoms then rearrange, by 37.7 amu^½ Å in mass-weighted distance, and give 0.34 eV to phonons, so the emission peaks at 0.44 eV. Of that relaxation, 0.09 eV is the correction for the cell's size, mostly for the ions' polarisation beyond it. The motion and its forces are only those within the cell. An atom moves by 1.5 Å or more, so that distance is too long if a like site lies nearer. By the forces that set off that motion, the phonons' mean energy is 15 meV, and so the Huang–Rhys factor is 23. That makes the band 0.17 eV wide at half its height in the cold, and 0.31 eV at 300 K. The two states' parabolas cross 0.15 eV up, which is the classical barrier to capture without light. Any error in HSE06's gap passes into these energies. One pair of parabolas doesn't describe so long a move, so the phonons' energy, the Huang–Rhys factor and the barrier can't be trusted. In our tests in GaN, this method's emission peaks were 0.15 to 0.9 eV too low.", "That near the valence-band top, and at so high a charge, (+2/+1) may not lie in the gap at all, given the error of the correction for the cell's size.", "With the Fermi level at the valence-band top, the formation energy is 3.68 eV at a charge of −1 and 5.13 eV at −2. By these runs those charges are never stable, and in a larger cell the defect may not keep them.", "The level (+2/+1) lies inside r²SCAN's own valence band, and would leave the gap if it moved with that edge to HSE06's. The charge +1 is stable by only 0.09 eV, which is within this method's error, so it may not be stable at all. Each charge's spin was chosen at a k-point that splits degenerate levels, and in PBEsol unless another came close there, so a higher one may be the true one. Only its likeliest places were calculated, so a lower one may have been missed. Only the nearest neighbours are listed, so longer bonds may be left out.", "Another form of this crystal is 1 meV per atom lower, so this one may be unstable to a distortion that this supercell can't hold.", "The remaining notes are on the crystal's structure and ground state.", "The ground state's band edges weren't searched for again with spin–orbit coupling, so its gap with that may be too wide."], "on_the_method": {"known_error": "This sort of defect wasn't checked systematically, but donors' levels deeper than 0.1 eV were 0.4 eV from measured ones on average, and anion vacancies' 0.6 eV; formation energies were 0.5 eV off for Schottky and Frenkel pairs, nearly all in halides, and a like calculation of neutral oxygen vacancies was 0.8 eV off."}}, "run_times": {"this_property": ["Our DFT code, r²SCAN single point, 2 runs (16 atoms): 14 s (24 k-points) and 29 s (96 k-points) on 4 vCPUs (AMD EPYC).", "Our DFT code, r²SCAN single point with band energies (16 atoms, 54 k-points, bands at 90 k-points): 44 s on 16 vCPUs (AMD EPYC).", "Our DFT code, r²SCAN single point with band energies (16 atoms, 54 k-points, bands at 4 k-points): 20 s on 4 vCPUs (AMD EPYC).", "Our DFT code, HSE06 single point (16 atoms, 36 k-points): 2.6 min on 32 vCPUs (AMD EPYC).", "Our DFT code, r²SCAN single point with band energies (16 atoms, 54 k-points, bands at 4 k-points): 40 s on 4 vCPUs (AMD EPYC).", "Our DFT code, r²SCAN DFPT Γ-point phonons, permittivity and Born charges with their ground state (16 atoms, 96 k-points, further k-points of its own for the field's response): 5.3 min on 16 vCPUs (AMD EPYC).", "pydefect, finite-size charge corrections, 16 runs: 2 to 3 s each on 4 vCPUs (AMD EPYC), summing to 39 s.", "Its runs, timed or not, include those on the perfect crystal, and any on an element, but not those behind its hull of competing phases."]}}